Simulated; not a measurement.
{"formula": "NaMnZr2F11", "space_group": "C2/m", "property": "surface energy and band edges", "of": {"face": "(1 0 0)", "termination": "half a plane of F, with F at 0.09 Å beneath it as cut"}, "method": {"name": "r²SCAN+U (U = 1.7 eV on Mn) on a slab, with HSE06 for the band edges that are marked so", "program": "dft", "known_error": "Magnets with a gap are untested, and on ten faces of other crystals ionisation energies were on average 0.8 eV too low in r²SCAN and 0.4 eV off in HSE06, and up to 1.7 and 1.1 too low. No slab in those tests had a U."}, "notes": ["The slab was started in the crystal's magnetic order, and no other was tried at the face.", "The moments are sizes, for each element's outermost atoms, however deep those lie. Each is within a sphere whose radius is about 0.4 of its atom's shortest bond, so a change in that bond at the face changes the value by that alone.", "The cut leaves half of one plane on each side, and a face that ends in a whole plane can have very different values.", "The cut breaks 3.7 Mn–F (2.11 Å) and 3.7 Na–F (2.21 Å) bonds per nm², for the two new faces together.", "With a U, the d or f electrons at a face may have several states, and no other was sought.", "The slab is bare and stoichiometric. A learned potential (PET-OMat) chose its cut and starting positions, from which r²SCAN+U relaxed it, with its middle held. A reconstruction may have been missed.", "The remaining notes are on the crystal's structure and ground state.", "In our tests on five chlorides and bromides, the gap in r²SCAN with a U was up to 1.5 eV too narrow. We have tested no fluoride, whose gap may be several eV too narrow.", "r²SCAN+U can choose the wrong magnetic order, or give one to a crystal that really has none."], "caution": "The crystal's structure or ground state is in some doubt; see the notes after the results.", "structure": {"cell": {"a": 9.239, "b": 6.816, "c": 7.831, "beta": 116.27}, "sites": [["Na", "2a", 0, 0, 0], ["Mn", "2c", 0, 0, 0.5], ["Zr", "4i", 0.4983, 0, 0.7676], ["F", "2d", 0, 0.5, 0.5], ["F", "4g", 0, 0.3302, 0], ["F", "4i", 0.2544, 0, 0.6506], ["F", "4i", 0.2654, 0, 0.1063], ["F", "8j", 0.0118, 0.209, 0.3057]], "relaxed_in": "r²SCAN+U (U = 1.7 eV on Mn)", "starting_structure": "a measured one from the Crystallography Open Database", "slab": {"atoms": 150, "thickness_A": 20.7, "surface_cell": {"a": 10.38, "b": 10.38, "gamma": 97.9}}}, "values": {"surface_energy_J_per_m2": 0.34, "ionisation_energy_eV": 7.77, "electron_affinity_eV": 3.4, "ionisation_energy_hse06_eV": 8.6, "electron_affinity_hse06_eV": 3.02, "gap_at_face_eV": 4.37, "tensile_surface_stress_averaged_over_directions_N_per_m": 0.3, "outer_atoms_move_out_from_slab_middle_A": {"F": -0.03}, "moment_within_spheres_of_topmost_atoms_μB": {"Mn": 4.18}, "their_moment_within_spheres_in_the_crystal_μB": {"Mn": 4.28}}, "ground_state": {"method": "r²SCAN+U", "program": "dft", "energy_above_hull_meV_per_atom": 1, "magnetic_order": "antiferromagnetic", "kind_of_order_is_decided_in_this_method": false}, "notes_on_the_results": {"notes": ["The remaining notes are on the crystal's structure and ground state.", "The magnetic order is undecided, since the lowest states are too close to rank with confidence.", "The gap depends on the order: in r²SCAN+U and on the same k-points, another state, with a net moment of 5.0 μB per formula unit, has a gap that is 0.13 eV narrower."]}, "run_times": {"this_property": ["The learned potential PET-OMat, first guess at the structure, which DFT may not use (30 atoms): 9 s on 4 vCPUs (Intel Xeon).", "The learned potential PET-OMat, screening and relaxations of candidate slabs, 4 runs: from 79 s (at most 96 atoms, 1 face) to 9.2 min (at most 96 atoms, 9 faces) on 16 vCPUs, summing to 20 min.", "r²SCAN+U relaxation in a fixed cell, 5 runs (spin-polarised, cell with vacuum): from 2.3 min (90 atoms, 4 k-points, 7 steps) to 7.5 min (150 atoms, 4 k-points, 8 steps) on 16 vCPUs (Intel Xeon), summing to 24 min.", "r²SCAN+U single point, 10 runs (spin-polarised): from 10 s (30 atoms, 32 k-points) to 4.5 min (90 atoms, 12 k-points, cell with vacuum) on 16 vCPUs, summing to 15 min.", "r²SCAN+U single point with band energies, 4 runs (spin-polarised): from 11 s (30 atoms, 12 k-points, bands at 1 k-point) to 9.7 min (150 atoms, 4 k-points, bands at 14 k-points, cell with vacuum) on 16 vCPUs (Intel Xeon), summing to 17 min.", "HSE06 single point with band energies (30 atoms, 12 k-points, bands at 7 k-points, spin-polarised): 81 s on 16 vCPUs (Intel Xeon).", "HSE06 single point (90 atoms, 4 k-points, spin-polarised, cell with vacuum): 21 min on 16 vCPUs (Intel Xeon).", "Together these used 26 vCPU-hours.", "These runs were for 3 cuts of its faces together."]}}